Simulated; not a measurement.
{"material": "amorphous Ta₁O₁.₈₂N₀.₄₅ on monolayer WS₂", "family": "amorphous insulators on monolayer channels", "design": {"channel": "WS2", "host": "Ta", "guest": null, "share": 0.2, "nitrogen": 0.2}, "what": "one periodic stack of amorphous Ta₁O₁.₈₂N₀.₄₅ and monolayer WS₂, with two interfaces", "formula": "Ta34W12H8N16O65S24", "method": "A stack is periodic, with one perfect trigonal prismatic sheet of 12 formula units between the two faces of a film of the insulator. The film was melted and quenched alone by the learned potential PET-MAD, with every mass set to 25 u, and four hydrogens on each face, which extra anions balance (two H₂O in an oxide). Restraints kept it within 21 Å, the anions apart, and each hydrogen on an anion near its face. That potential, with D3's dispersion, laid the sheet on the film and set the stack's height. Then r²SCAN+rVV10 relaxed its atoms for up to about eight steps at Γ, and r²SCAN at one other k-point lined up the sheet and the film's middle by the potentials at their atoms. The insulator's edges are medians over 6 cells of the glass alone, which PET-MAD quenched and r²SCAN relaxed. They are from PBE0 with 1/ε∞ of exact exchange, in one snapshot of PET-MAD's zero-point and 300 K vibrations. The sheet is cut from the 2H crystal, as r²SCAN+rVV10 relaxes that. Its edges are the free sheet's in HSE06, each moved as spin–orbit coupling moves r²SCAN's. The code is our DFT code, but for the crystal, the spin–orbit shifts and the glass's ε∞, which are VASP's.", "check_against_measurements": {"summary": "This method failed its check, against 20 barriers for holes by photoemission on MoS₂ and WS₂ of one or more layers. A change of insulator was 1.31 eV off (root mean square), where 0.5 was allowed and predicting no change gives 1.28. The values were 1.0 eV off, and the worst, one each of TiO₂ and ZnO, 2.5 eV. Three changes of channel on silica were 0.95 eV off, against 0.57. Six conduction edges by internal photoemission were from 0.4 eV too low to 1.4 eV too high. These figures are from before hydrogen was tethered to the anions in the melt. The channel's gap, which the barrier for electrons subtracts, is unchecked, as are the density, the permittivity and the bonds.", "properties": {}}, "caveats": ["The barriers rest on the dipoles of the film's faces, which the potential and the assumed amount of hydrogen set, and the standard errors leave that out. The potential feels no long-range field, and nothing keeps a film unpolarised. So a stack's barriers are for the film's middle, between faces whose own can differ by 2 eV. An insulator that is grown on a sheet may meet it quite differently, and its screening of the sheet's gap isn't included.", "A stack has a gap if r²SCAN gives it over 0.3 eV at its one k-point. The others are averaged in, and the mean is unsound if they are the majority.", "By our own rule, a cell is partly crystallised if its cations' strongest Bragg peak is over half a perfect crystal's. Glassy ones have 0.15 to 0.4 of it, and some lie between.", "The hybrid's gaps of these glasses can miss those of real films by about 2 eV either way. Silica's is 9.9 eV against a measured 8.9 (Afanas'ev and Stesmans, 2000).", "The quick quench leaves defects in some films, such as molecules of water, or silicon with under four anions."], "this_stack": {"electron_barrier_ev": 0.311, "hole_barrier_ev": 1.775, "r2scan_gap_at_one_k_point_ev": 1.922}, "mean_of_all_stacks": {"electron_barrier_ev": 0.338, "hole_barrier_ev": 1.748, "percent_with_a_gap": 100.0}, "partly_crystallised": false, "strongest_bragg_peak_of_the_cations": 0.267, "closest_pair_across_without_hydrogen": {"atoms": "S–N", "angstrom": 3.1}, "hydrogens_on_no_anion": 0, "oxygens_with_two_or_more_hydrogens": 0, "quench_ps": 13.8, "structure_from_learned_potential": {"lattice_angstrom": [[10.97, 0.0, 0.0], [-5.485, 9.5, 0.0], [0.0, 0.0, 26.419]], "sites_fractional": [["W", 0.1868, 0.6848, 0.0647], ["S", 0.8535, 0.3517, 0.0056], ["S", 0.8526, 0.3522, 0.124], ["W", 0.3537, 0.0187, 0.0642], ["S", 0.0202, 0.6851, 0.0053], ["S", 0.0199, 0.6865, 0.123], ["W", 0.1872, 0.1855, 0.0642], ["S", 0.8531, 0.8523, 0.0056], ["S", 0.8538, 0.8523, 0.1237], ["W", 0.3531, 0.5181, 0.0649], ["S", 0.0203, 0.1858, 0.0054], ["S", 0.0206, 0.1847, 0.1234], ["W", 0.5208, 0.8524, 0.0648], ["S", 0.1866, 0.5182, 0.0059], ["S", 0.1868, 0.5191, 0.1243], ["W", 0.52, 0.3517, 0.064], ["S", 0.1874, 0.0193, 0.0049], ["S", 0.1875, 0.0192, 0.1233], ["W", 0.688, 0.6853, 0.0646], ["S", 0.3533, 0.3527, 0.0053], ["S", 0.3542, 0.3515, 0.1235], ["W", 0.8531, 0.0185, 0.0646], ["S", 0.5212, 0.6856, 0.0063], ["S", 0.522, 0.6852, 0.1234], ["W", 0.6865, 0.1847, 0.0646], ["S", 0.3534, 0.8511, 0.0054], ["S", 0.3535, 0.8523, 0.1235], ["W", 0.8532, 0.5185, 0.0645], ["S", 0.5201, 0.1852, 0.0051], ["S", 0.5195, 0.1855, 0.1235], ["W", 0.0203, 0.8529, 0.0642], ["S", 0.687, 0.5188, 0.0051], ["S", 0.6863, 0.5179, 0.1234], ["W", 0.02, 0.3518, 0.065], ["S", 0.6867, 0.0184, 0.0053], ["S", 0.6871, 0.0187, 0.1239], ["O", 0.0276, 0.7997, 0.668], ["Ta", 0.072, 0.4743, 0.5394], ["O", 0.6233, 0.2706, 0.396], ["O", 0.4805, 0.5031, 0.2404], ["O", 0.067, 0.1119, 0.4427], ["O", 0.3272, 0.2898, 0.4812], ["Ta", 0.5751, 0.8536, 0.7529], ["O", 0.2766, 0.9595, 0.7435], ["O", 0.8192, 0.8372, 0.3978], ["O", 0.2563, 0.437, 0.3147], ["Ta", 0.341, 0.3567, 0.2754], ["O", 0.9851, 0.8602, 0.7604], ["Ta", 0.9104, 0.3911, 0.6498], ["O", 0.9999, 0.5641, 0.4939], ["O", 0.9624, 0.0714, 0.3408], ["N", 0.0336, 0.9983, 0.2397], ["Ta", 0.2502, 0.5714, 0.363], ["Ta", 0.2265, 0.648, 0.6412], ["O", 0.7372, 0.1836, 0.329], ["Ta", 0.8435, 0.6842, 0.6549], ["O", 0.6445, 0.915, 0.6878], ["O", 0.3071, 0.7141, 0.3113], ["Ta", 0.839, 0.0112, 0.6587], ["N", 0.5168, 0.5832, 0.5714], ["O", 0.1826, 0.2932, 0.2291], ["O", 0.2817, 0.8102, 0.4766], ["O", 0.1598, 0.0055, 0.3468], ["Ta", 0.4207, 0.2605, 0.537], ["O", 0.1744, 0.6622, 0.5755], ["O", 0.7864, 0.5361, 0.3371], ["Ta", 0.6203, 0.7469, 0.4021], ["O", 0.1466, 0.1406, 0.7522], ["O", 0.7405, 0.3845, 0.2532], ["Ta", 0.4494, 0.9668, 0.5091], ["N", 0.906, 0.8317, 0.8875], ["N", 0.6436, 0.3314, 0.7863], ["O", 0.996, 0.5668, 0.2301], ["O", 0.5915, 0.7455, 0.4742], ["N", 0.4513, 0.4724, 0.7888], ["O", 0.8218, 0.6439, 0.5791], ["Ta", 0.6201, 0.4295, 0.3733], ["O", 0.7715, 0.6215, 0.8229], ["N", 0.3827, 0.0746, 0.5403], ["O", 0.7614, 0.6661, 0.2389], ["Ta", 0.7316, 0.2139, 0.2603], ["O", 0.642, 0.9373, 0.3899], ["Ta", 0.0131, 0.9761, 0.3932], ["O", 0.2891, 0.2873, 0.5817], ["O", 0.4107, 0.6648, 0.4013], ["O", 0.5642, 0.0539, 0.24], ["Ta", 0.707, 0.2149, 0.7624], ["O", 0.4472, 0.4187, 0.6904], ["Ta", 0.4085, 0.4448, 0.6213], ["O", 0.1477, 0.3028, 0.8386], ["O", 0.4504, 0.9849, 0.3316], ["N", 0.9942, 0.2722, 0.5113], ["Ta", 0.1064, 0.7079, 0.4457], ["Ta", 0.7283, 0.4499, 0.569], ["O", 0.4018, 0.3163, 0.89], ["N", 0.2514, 0.504, 0.5084], ["N", 0.6849, 0.8022, 0.7879], ["O", 0.7403, 0.5977, 0.7163], ["O", 0.3522, 0.8386, 0.6591], ["O", 0.3157, 0.167, 0.2659], ["O", 0.5427, 0.3545, 0.601], ["O", 0.8519, 0.3308, 0.7146], ["O", 0.8887, 0.1062, 0.7242], ["Ta", 0.1666, 0.9761, 0.2757], ["N", 0.3814, 0.5753, 0.8936], ["O", 0.7788, 0.8086, 0.6503], ["O", 0.0799, 0.4193, 0.6103], ["Ta", 0.8288, 0.1657, 0.5553], ["O", 0.6084, 0.5578, 0.4158], ["O", 0.6559, 0.0819, 0.5227], ["N", 0.4648, 0.7474, 0.2304], ["O", 0.1577, 0.3826, 0.7435], ["O", 0.0637, 0.5679, 0.6799], ["N", 0.7339, 0.9139, 0.264], ["O", 0.9395, 0.0344, 0.8223], ["O", 0.2618, 0.8839, 0.2404], ["N", 0.1121, 0.611, 0.3897], ["O", 0.8663, 0.2429, 0.8035], ["N", 0.8486, 0.368, 0.5684], ["Ta", 0.1206, 0.9936, 0.7129], ["O", 0.6114, 0.3735, 0.51], ["Ta", 0.6185, 0.7166, 0.2601], ["Ta", 0.4489, 0.657, 0.5234], ["O", 0.5901, 0.6831, 0.3291], ["Ta", 0.3439, 0.4934, 0.7297], ["O", 0.586, 0.0151, 0.7831], ["N", 0.9021, 0.2191, 0.2382], ["O", 0.0162, 0.7685, 0.2924], ["O", 0.0458, 0.8356, 0.4287], ["O", 0.3948, 0.6838, 0.748], ["N", 0.3275, 0.5486, 0.6546], ["O", 0.1746, 0.3934, 0.4095], ["O", 0.4924, 0.0342, 0.4419], ["Ta", 0.0102, 0.2018, 0.7846], ["Ta", 0.6441, 0.5011, 0.776], ["Ta", 0.411, 0.8716, 0.2674], ["O", 0.0218, 0.0388, 0.6622], ["O", 0.287, 0.0809, 0.66], ["Ta", 0.3924, 0.0137, 0.6885], ["Ta", 0.3421, 0.4086, 0.8536], ["O", 0.4667, 0.3627, 0.3325], ["O", 0.4529, 0.8174, 0.5501], ["Ta", 0.8613, 0.8348, 0.8148], ["Ta", 0.9189, 0.0597, 0.2709], ["Ta", 0.5875, 0.0727, 0.3795], ["O", 0.8385, 0.0128, 0.5812], ["O", 0.7914, 0.4726, 0.6452], ["O", 0.8293, 0.1855, 0.633], ["O", 0.579, 0.1472, 0.6998], ["Ta", 0.1639, 0.31, 0.4695], ["Ta", 0.8688, 0.6003, 0.2706], ["H", 0.3783, 0.6545, 0.22], ["H", 0.1626, 0.217, 0.2061], ["H", 0.0896, 0.6471, 0.2268], ["H", 0.9904, 0.3046, 0.2247], ["H", 0.8843, 0.7441, 0.907], ["H", 0.3477, 0.6432, 0.8849], ["H", 0.9609, 0.9188, 0.9088], ["H", 0.4517, 0.6152, 0.9224]]}, "structure_after_r2scan": {"lattice_angstrom": [[10.97, 0.0, 0.0], [-5.485, 9.5, 0.0], [0.0, 0.0, 26.419]], "sites_fractional": [["W", 0.2085, 0.6852, 0.0668], ["S", 0.8753, 0.3516, 0.0071], ["S", 0.874, 0.3522, 0.1258], ["W", 0.3753, 0.0187, 0.0662], ["S", 0.0424, 0.6856, 0.007], ["S", 0.0416, 0.6863, 0.1256], ["W", 0.2086, 0.185, 0.0664], ["S", 0.8756, 0.8522, 0.0073], ["S", 0.875, 0.8513, 0.1258], ["W", 0.3746, 0.5178, 0.0671], ["S", 0.0414, 0.1854, 0.0071], ["S", 0.0407, 0.1837, 0.1254], ["W", 0.5421, 0.8518, 0.0667], ["S", 0.208, 0.518, 0.0078], ["S", 0.2081, 0.5187, 0.1267], ["W", 0.5417, 0.3518, 0.0663], ["S", 0.2089, 0.0191, 0.0067], ["S", 0.2092, 0.0188, 0.1258], ["W", 0.7094, 0.6844, 0.0662], ["S", 0.3749, 0.3525, 0.0074], ["S", 0.375, 0.3507, 0.1262], ["W", 0.8742, 0.0178, 0.0665], ["S", 0.5416, 0.6844, 0.0076], ["S", 0.5443, 0.685, 0.1256], ["W", 0.7082, 0.1848, 0.0664], ["S", 0.3752, 0.8513, 0.0071], ["S", 0.3756, 0.8525, 0.1257], ["W", 0.8751, 0.5186, 0.0663], ["S", 0.5418, 0.1853, 0.0068], ["S", 0.5417, 0.1855, 0.1258], ["W", 0.0425, 0.8528, 0.0664], ["S", 0.7085, 0.5178, 0.0066], ["S", 0.7085, 0.5178, 0.1258], ["W", 0.0414, 0.3518, 0.0669], ["S", 0.7079, 0.0181, 0.007], ["S", 0.708, 0.018, 0.1261], ["O", 0.03, 0.8059, 0.6664], ["Ta", 0.0705, 0.48, 0.5392], ["O", 0.6187, 0.2719, 0.3963], ["O", 0.4729, 0.5031, 0.2427], ["O", 0.0713, 0.1187, 0.4411], ["O", 0.3261, 0.2947, 0.4837], ["Ta", 0.5547, 0.8477, 0.7451], ["O", 0.272, 0.9682, 0.7428], ["O", 0.8202, 0.8473, 0.3961], ["O", 0.2491, 0.4367, 0.3158], ["Ta", 0.3377, 0.3568, 0.2781], ["O", 0.9745, 0.8555, 0.7582], ["Ta", 0.9078, 0.3918, 0.6488], ["O", 0.9948, 0.5687, 0.4949], ["O", 0.9705, 0.0825, 0.3383], ["N", 0.0344, 0.9921, 0.2386], ["Ta", 0.2485, 0.575, 0.363], ["Ta", 0.2222, 0.6433, 0.6413], ["O", 0.7348, 0.1837, 0.3299], ["Ta", 0.8459, 0.6884, 0.6527], ["O", 0.6278, 0.9083, 0.6803], ["O", 0.3006, 0.7133, 0.3103], ["Ta", 0.8292, 0.0093, 0.6572], ["N", 0.5168, 0.5915, 0.5732], ["O", 0.1602, 0.2758, 0.2373], ["O", 0.2772, 0.8137, 0.4788], ["O", 0.1629, 0.0053, 0.3474], ["Ta", 0.4224, 0.2682, 0.5389], ["O", 0.1756, 0.665, 0.575], ["O", 0.7818, 0.535, 0.338], ["Ta", 0.6215, 0.751, 0.4025], ["O", 0.1295, 0.1364, 0.7523], ["O", 0.7348, 0.3842, 0.254], ["Ta", 0.4481, 0.9724, 0.509], ["N", 0.8594, 0.812, 0.8822], ["N", 0.6206, 0.3229, 0.7791], ["O", 0.9953, 0.5603, 0.235], ["O", 0.5875, 0.748, 0.4747], ["N", 0.4248, 0.4584, 0.7897], ["O", 0.8273, 0.6515, 0.5761], ["Ta", 0.6171, 0.4321, 0.3752], ["O", 0.7405, 0.6072, 0.8142], ["N", 0.3862, 0.0821, 0.5424], ["O", 0.759, 0.6643, 0.2391], ["Ta", 0.726, 0.2142, 0.2611], ["O", 0.6386, 0.9399, 0.3925], ["Ta", 0.0158, 0.9826, 0.3918], ["O", 0.2988, 0.2959, 0.5866], ["O", 0.4112, 0.6687, 0.3999], ["O", 0.5601, 0.0534, 0.2401], ["Ta", 0.6948, 0.2113, 0.7584], ["O", 0.4673, 0.4421, 0.6962], ["Ta", 0.422, 0.4554, 0.6247], ["O", 0.1218, 0.287, 0.8403], ["O", 0.4481, 0.9834, 0.3317], ["N", 0.9962, 0.2743, 0.5114], ["Ta", 0.1033, 0.7144, 0.4469], ["Ta", 0.7349, 0.4584, 0.5658], ["O", 0.3822, 0.3086, 0.8909], ["N", 0.2507, 0.5079, 0.5087], ["N", 0.6639, 0.7907, 0.7772], ["O", 0.744, 0.5978, 0.7123], ["O", 0.3421, 0.8349, 0.6605], ["O", 0.3157, 0.1683, 0.2676], ["O", 0.5535, 0.3649, 0.6007], ["O", 0.8438, 0.3332, 0.7132], ["O", 0.8687, 0.1011, 0.7228], ["Ta", 0.1677, 0.9745, 0.2757], ["N", 0.3645, 0.5693, 0.8922], ["O", 0.7759, 0.8085, 0.6495], ["O", 0.0806, 0.4256, 0.6101], ["Ta", 0.8268, 0.1668, 0.5535], ["O", 0.6146, 0.5668, 0.4172], ["O", 0.6552, 0.0857, 0.52], ["N", 0.4704, 0.7534, 0.2313], ["O", 0.1401, 0.3779, 0.7444], ["O", 0.0604, 0.5702, 0.6796], ["N", 0.7451, 0.9213, 0.2645], ["O", 0.9113, 0.0174, 0.8182], ["O", 0.2586, 0.8812, 0.2392], ["N", 0.1139, 0.6183, 0.3914], ["O", 0.8467, 0.2361, 0.8025], ["N", 0.85, 0.3681, 0.5665], ["Ta", 0.1124, 0.9927, 0.7124], ["O", 0.6101, 0.3808, 0.509], ["Ta", 0.6257, 0.7256, 0.2604], ["Ta", 0.4471, 0.6634, 0.5243], ["O", 0.5941, 0.691, 0.3296], ["Ta", 0.3271, 0.4908, 0.7325], ["O", 0.5681, 0.0093, 0.7756], ["N", 0.8937, 0.2201, 0.2365], ["O", 0.0143, 0.7679, 0.294], ["O", 0.0425, 0.8407, 0.4288], ["O", 0.3706, 0.6783, 0.7475], ["N", 0.3216, 0.5412, 0.6557], ["O", 0.1723, 0.3989, 0.4099], ["O", 0.4833, 0.0362, 0.4415], ["Ta", 0.9908, 0.1909, 0.7854], ["Ta", 0.6146, 0.4878, 0.7657], ["Ta", 0.409, 0.8721, 0.267], ["O", 0.0131, 0.0399, 0.662], ["O", 0.277, 0.0806, 0.6582], ["Ta", 0.3848, 0.0153, 0.6866], ["Ta", 0.3183, 0.3965, 0.8551], ["O", 0.4599, 0.3683, 0.3362], ["O", 0.4535, 0.8247, 0.5509], ["Ta", 0.8342, 0.8156, 0.808], ["Ta", 0.9321, 0.0718, 0.2685], ["Ta", 0.585, 0.0745, 0.3798], ["O", 0.8294, 0.0106, 0.5795], ["O", 0.7961, 0.4786, 0.6413], ["O", 0.8326, 0.1889, 0.6311], ["O", 0.5731, 0.1498, 0.6935], ["Ta", 0.1642, 0.3151, 0.4695], ["Ta", 0.8669, 0.6001, 0.272], ["H", 0.3889, 0.6601, 0.2185], ["H", 0.162, 0.2172, 0.2101], ["H", 0.0889, 0.6411, 0.2317], ["H", 0.978, 0.3107, 0.2238], ["H", 0.8259, 0.7235, 0.9029], ["H", 0.3335, 0.6383, 0.8815], ["H", 0.9074, 0.8997, 0.9037], ["H", 0.4278, 0.6065, 0.9229]]}, "definitions": "The barrier for holes is the channel's valence edge less the insulator's, and that for electrons is the insulator's conduction edge less the channel's. By our own rule, the glass's valence edge passes over one filled level for every 20 anions, which in oxides usually puts it 0.2 to 0.7 eV under the highest, and with nitrogen can put it further. Its conduction edge passes over up to as many empty levels that are spread over fewer than ten atoms.", "run_times": ["r²SCAN and HSE06 on the channel in our DFT code, 2 runs (3 to 12 atoms): 22 to 28 s each on 16 vCPUs (AMD EPYC, Intel Xeon).", "melt, quench and vibrations of the glass with PET-MAD, 6 runs (98 atoms): 875 to 1,927 s each on 4 vCPUs (AMD EPYC, Intel Xeon).", "r²SCAN relaxation of the glass in our DFT code, 6 runs (98 atoms): 231 to 606 s each on 16 vCPUs (AMD EPYC, Intel Xeon).", "levels of the glass in our DFT code, once with HSE06 and twice with dielectric-dependent PBE0, 6 runs (98 atoms): 158 to 317 s each on 16 vCPUs (AMD EPYC).", "melt and quench of the film with PET-MAD, 16 runs (123 atoms): 1,409 to 2,409 s each on 4 vCPUs (AMD EPYC).", "relaxation of the sheet on the film with PET-MAD and D3, 16 runs (159 atoms): 415 to 736 s each on 4 vCPUs (AMD EPYC).", "r²SCAN+rVV10 relaxation of the stack in our DFT code, 16 runs (159 atoms): 61 to 128 s each on 16 vCPUs (AMD EPYC, Intel Xeon)."]}